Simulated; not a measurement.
{"series": "Loss of I from MnIₙ as a radical, in the gas", "what_changes": "the number of ligands, n", "about": "These values are gathered from the members' own records, and the series may have further members that aren't given here. A pair of members is compared in the methods that have both. The methods disagree on it if two put it in opposite orders, each by more than any stated margin, and it's otherwise too close to tell if one is within that margin. Signs are counted likewise. A percentage is null where the mean size is within the margin. Agreement between methods doesn't show that they're right.", "quantities": [{"quantity": "the reaction's enthalpy at 298 K, in kJ/mol", "methods_and_checks": ["Single points, in Gaussian bases, on PBE0-D3(BJ) structures, with shared vibrational and spin–orbit terms. CCSD(T) is in a triple-zeta basis, with MP2's correction to quadruple zeta. A member may never have been made. The check that follows covers only the members that are marked as within it. On 30 measured transition metals' bond enthalpies (nearly all to F, Cl or methyl, and none of them to Zr or Hf), ωB97M-V is off by a mean of 18 kJ/mol (4.8%), and passes the marks that were set beforehand."], "members": [{"member": "MnI3", "note": "It's within the check. In ωB97M-V, MnI3 is a mixture of spins (⟨S²⟩ is 6.88, against 6.00 for a pure quintet), and its energy isn't corrected for that.", "ωB97M-V": 70.4, "PBE0-D3(BJ)": 91.1, "r²SCAN-D4": 103.7, "ωB97M(2)": 72.9}, {"member": "MnI2", "note": "It's within the check.", "ωB97M-V": 311.3, "PBE0-D3(BJ)": 310.4, "r²SCAN-D4": 309.1, "ωB97M(2)": 311.4, "CCSD(T)": 310.7}, {"member": "MnI", "note": "It's within the check.", "ωB97M-V": 189.2, "PBE0-D3(BJ)": 243.6, "r²SCAN-D4": 269.2, "ωB97M(2)": 225.7, "CCSD(T)": 209.5}], "agreement": {"margin": 4.0, "all methods": {"on_each_member's_sign": {"agree": 3, "disagree": 0}, "on_each_pair's_order": {"agree": 3, "disagree": 0}}, "PBE0-D3(BJ) against ωB97M-V": {"on_each_member's_sign": {"agree": 3, "disagree": 0}, "on_each_pair's_order": {"agree": 3, "disagree": 0}, "mean_difference": 24.7, "mean_absolute_difference_as_percent_of_the_mean_size": 13.3, "mean_absolute_difference_in_changes_between_members_as_percent_of_their_mean_size": 23.0}, "r²SCAN-D4 against ωB97M-V": {"on_each_member's_sign": {"agree": 3, "disagree": 0}, "on_each_pair's_order": {"agree": 3, "disagree": 0}, "mean_difference": 37.0, "mean_absolute_difference_as_percent_of_the_mean_size": 20.2, "mean_absolute_difference_in_changes_between_members_as_percent_of_their_mean_size": 34.1}, "ωB97M(2) against ωB97M-V": {"on_each_member's_sign": {"agree": 3, "disagree": 0}, "on_each_pair's_order": {"agree": 3, "disagree": 0}, "mean_difference": 13.0, "mean_absolute_difference_as_percent_of_the_mean_size": 6.8, "mean_absolute_difference_in_changes_between_members_as_percent_of_their_mean_size": 15.1}, "CCSD(T) against ωB97M-V": {"on_each_member's_sign": {"agree": 2, "disagree": 0}, "on_each_pair's_order": {"agree": 1, "disagree": 0}, "mean_difference": 9.85, "mean_absolute_difference_as_percent_of_the_mean_size": 4.2, "mean_absolute_difference_in_changes_between_members_as_percent_of_their_mean_size": 17.1}}}, {"quantity": "the length of the bond that breaks, in Å", "methods_and_checks": ["Relaxed in PBE0-D3(BJ), in the DFT code. On 33 measured gas-phase bond lengths, PBE0-D3(BJ) is off by a mean of 0.009 Å (0.5%), and passes the marks that were set beforehand."], "members": [{"member": "MnI3", "PBE0-D3(BJ)": 2.623}, {"member": "MnI2", "PBE0-D3(BJ)": 2.519}, {"member": "MnI", "PBE0-D3(BJ)": 2.593}]}]}